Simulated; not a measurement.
{"formula": "TlAgPb2Cl6", "space_group": "R3", "property": "refractive index and optical absorption", "method": {"name": "r²SCAN with spin–orbit coupling, by independent particles, with the shift that would give HSE06's gap without the coupling, and without excitons, local fields or phonons", "program": "dft", "known_error": "In our tests it missed 15 measured gaps of compounds of Tl, Pb or Bi by 0.4 eV on average, mostly too low, and eight refractive indices were 4% too high."}, "notes": ["Each transition is smeared by 0.1 eV, which limits how well an onset is placed.", "If this is a halide perovskite, its gap with the coupling is far too narrow: in our tests by 0.5 eV with germanium, and in static cubic cells by 1.1 to 2.1 with tin and 1.5 with lead.", "The remaining notes are on the crystal's structure and ground state.", "r²SCAN+rVV10 puts Cu's and Ag's filled d levels too high, so such a compound's gap is typically 1 to 2 eV too narrow, and can close.", "With spin–orbit coupling a gap in r²SCAN+rVV10 is usually too narrow, so it needn't be nearer the real one than the gap without."], "values": {"refractive_index_at_long_wavelengths": 2.06, "electronic_permittivity": 4.25, "refractive_index_at_589_nm": 2.16, "refractive_index_at_589_nm_by_polarisation": {"across c": 2.18, "along c": 2.12}, "birefringence_at_long_wavelengths": 0.045, "birefringence_at_589_nm": 0.053, "abbe_number": 14, "onset_of_direct_absorption_at_1_per_μm_eV": 3.28, "onset_above_band_gap_eV": 0.13, "onset_of_direct_absorption_at_10_per_μm_eV": 3.72, "direct_absorption_at_589_nm_per_μm": 0, "efficiency_of_an_ideal_solar_cell_0.5_μm_thick_by_direct_absorption_percent": 2.2}, "structure": {"cell": {"a": 7.45, "c": 18.708}, "sites": [["Tl", "3a", 0, 0, 0], ["Ag", "3a", 0, 0, 0.4829], ["Pb", "3a", 0, 0, 0.2714], ["Pb", "3a", 0, 0, 0.7833], ["Cl", "9b", 0.0361, 0.3459, 0.5433], ["Cl", "9b", 0.0353, 0.6191, 0.0418]], "relaxed_in": "r²SCAN+rVV10", "starting_structure": "a calculated one from the Alexandria database"}, "ground_state": {"method": "r²SCAN+rVV10", "program": "dft", "energy_above_hull_meV_per_atom": 81, "magnetic_order": "none"}, "notes_on_the_results": {"notes": ["Every transition is moved up by 0.60 eV, which without the coupling would make the least direct gap 4.22 eV, as in HSE06. The coupling narrows r²SCAN's least direct gap by 0.94 eV, to 2.68 eV, which the shift makes 3.28 eV. It narrows r²SCAN's band gap by 0.92 eV, and the same change turns the 4.07 eV in HSE06 into 3.16 eV.", "Up to 10 eV, the mean ε₂, smoothed by 0.1 eV, has a peak of 5.0 at 6.4 eV.", "Sunlight (AM1.5G) offers 1.2 mA/cm² above the band gap of 3.16 eV, of which a film 500 nm thick on a mirror, with no reflection at its front, absorbs 0.8 by direct transitions. With only the radiative loss of a perfect absorber with that gap, a film's efficiency would be 2.2%.", "Without the coupling, by the same functional and shift, absorption would reach 1 per μm at 4.22 eV, which is 0.15 eV above its band gap of 4.07 eV; the index at 589 nm would be 2.09; the Abbe number would be 19.2; a film's efficiency would be 0.0%."]}, "run_times": {"this_property": ["r²SCAN single point, 2 runs (10 atoms): 10 s (3×3×3 k-mesh) and 21 s (5×5×5 k-mesh) on 4 vCPUs (Intel Xeon).", "r²SCAN single point with band energies, 4 runs (10 atoms, 3×3×3 k-mesh): from 17 s (bands at 15 k-points) to 28 s (bands at 41 k-points) on 4 vCPUs (Intel Xeon), summing to 98 s.", "HSE06 single point with band energies (10 atoms, 16 k-points, bands at 5 k-points): 16 s on 16 vCPUs (AMD EPYC).", "r²SCAN+SOC single point with band energies (10 atoms, 3×3×3 k-mesh, with a search for the band edges over many further k-points): 13 s on 16 vCPUs (Intel Xeon).", "r²SCAN+SOC single point with independent-particle optics (10 atoms, 4×4×4 k-mesh, 12×12×12 k-mesh for the optics, 208 bands): 9.6 min on 16 vCPUs (Intel Xeon).", "r²SCAN single point with independent-particle optics (10 atoms, 4×4×4 k-mesh, 12×12×12 k-mesh for the optics, 104 bands): 41 s on 16 vCPUs (AMD EPYC).", "r²SCAN single point with independent-particle optics (10 atoms, 4×4×4 k-mesh, 104 bands, k·p interpolation between the k-points): 75 s on 4 vCPUs (Intel Xeon).", "Together these used 3.1 vCPU-hours."]}}